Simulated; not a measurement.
{"material": "amorphous SiO₂/largely crystalline HfO₂ with an oxide layer of 75% Nb and 25% Lu", "family": "dipole layers between amorphous silica and largely crystalline hafnia", "design": {"dopant": "Lu", "codopant": "Nb", "share": 75}, "added_cations_1e14_per_cm2": {"Lu": 1.81, "Nb": 5.44}, "method": "Learned potentials made this structure. NEP89 quenched the two films, and PET-MAD relaxed them, and then, with every mass set to 25 u, melted the middle of the stack at 5000 K, held it at 3200 K for 4.5 ps, cooled it to 1400 K in 9 ps and then to 100 K, and relaxed it. r²SCAN at 500 eV (PAW, Γ point, dipole correction) then relaxed it for up to 12 steps, towards 0.12 eV/Å. Atoms tagged 0 stayed where the potentials put them, and those tagged 2 moved as one body. The undoped stacks' and crystalline oxides' values were calculated beforehand in the DFT code, with the same PAW files. A threshold shift is the vacuum step of a blank, which is the same stack with a layer of HfO₂, less this stack's.", "check_against_measurements": "This method missed its check: for six elements, differences between mean shifts were 0.32 V off, where 0.25 was allowed and predicting no change gives 0.44. That supports a large change's direction, and not its size. The other quantities are unchecked. No measured shift was compared for Lu. No measured shift was compared for Nb.", "limits": "There is no silicon channel, gate metal or fixed charge, and the layer was put at the interface by hand. The potentials have no explicit long-range electrostatics. PET-MAD's energies favour large dipoles more than r²SCAN's do, so it probably exaggerates differences between layers. The slab's free faces can set its gap. The melt's height is fixed by an assumed volume for each oxide, which the added thickness mostly repeats.", "note": "This is one small glass. Its step scatters from glass to glass by 0.6 to 1.2 V, depending on the layer, so only the mean of many is a prediction. A state's shares are as the DFT code divides it among the atoms, and another division would give other shares.", "zero_of_the_shifts": "The blank only adds HfO₂ to HfO₂, which should shift nothing, yet its vacuum step lies 0.26 ± 0.05 V from that of the stack with no layer, for an unknown cause. So the zero of these shifts is unsure by about that much, and those from the blank were mostly more negative than the measured ones. This layer's mean shift is negative from the blank and positive from the stack with no layer, so the calculation doesn't show which way it moves a threshold.", "threshold_shift_of_all_cells_V": {"mean": -0.07, "standard_error": 0.066, "cells": 128, "mean_from_the_stack_with_no_layer": 0.194}, "r2SCAN": {"vacuum_step_hafnia_less_silica_eV": -1.741, "slab_gap_eV": 3.284, "highest_filled_state_shares": {"O": 0.91, "Si": 0.04, "Hf": 0.0, "Lu": 0.05, "Nb": 0.01}, "lowest_empty_state_shares": {"O": 0.31, "Si": 0.0, "Hf": 0.06, "Lu": 0.02, "Nb": 0.61}, "threshold_shift_V": 0.372, "largest_force_left_eV_per_angstrom": 0.099, "dopants": {"Lu": {"effective_coordination_number": 5.39, "oxygen_bond_angstrom": 2.225, "share_of_its_oxygens_on_Si": 0.25, "share_of_its_oxygens_on_Hf": 0.67}, "Nb": {"effective_coordination_number": 4.78, "oxygen_bond_angstrom": 1.92, "share_of_its_oxygens_on_Si": 0.14, "share_of_its_oxygens_on_Hf": 0.75}}, "Si_O_Si_bridges": 44, "oxygens_on_one_Si": 8, "O_O_bonds": 0}, "structure_from_the_learned_potentials": {"cell_angstrom": [10.5, 10.5, 30.0], "elements": "O O Si O O O O Si Si O O Si O O O Si O O Si Si Si O O Si O O O Si O O Si Si O O O O O Si Si O O O Si Si O O Si O O Si O O O O O O O O O Si O Si Si O O O O Si Si O O Si Hf O O O Hf Hf O O O Hf O Hf O Hf Hf O O Hf Hf O O O O Hf O O O O Hf Hf O Hf Hf O O O O O O O O O Hf Hf Hf Hf O O O O O Hf O O Hf O O O O Hf O O O Hf Hf O O O Hf O O O O O O O Lu O O Nb Nb O O Nb O O Nb O O O O Nb O O Lu O O Nb", "tags": "10001011101011000110110111110011001110110101000100010101111001010000100011221212111121222222212221121212211211221112122212211111111212221122122111111111111111111111111111", "positions_angstrom": [[9.974, 2.827, 11.12], [0.514, 7.755, 8.225], [7.578, 5.099, 6.263], [5.448, 2.96, 7.617], [10.175, 0.342, 11.315], [6.96, 9.418, 6.046], [8.41, 6.133, 11.926], [9.84, 3.26, 12.753], [2.523, 0.628, 9.564], [1.35, 4.02, 5.679], [1.073, 9.387, 12.889], [0.034, 3.964, 6.663], [1.234, 1.615, 9.53], [3.864, 9.311, 12.828], [3.249, 5.728, 5.909], [6.077, 6.374, 8.517], [7.47, 6.648, 5.689], [9.815, 6.036, 9.854], [10.252, 1.479, 10.19], [3.808, 7.034, 6.673], [5.598, 3.081, 11.049], [7.677, 6.542, 15.06], [5.039, 7.69, 5.844], [7.289, 9.529, 12.536], [9.745, 8.3, 11.094], [7.473, 10.148, 11.033], [5.946, 1.589, 10.587], [6.908, 5.565, 11.449], [6.71, 7.757, 7.95], [0.316, 5.029, 7.855], [6.279, 0.141, 9.989], [2.523, 10.173, 12.609], [4.504, 6.445, 8.047], [2.979, 3.756, 7.75], [4.916, 3.071, 12.507], [2.616, 0.203, 11.106], [8.337, 3.439, 13.185], [4.164, 3.02, 8.574], [9.824, 6.698, 11.308], [8.862, 9.354, 13.181], [4.05, 3.232, 5.426], [1.984, 6.133, 9.617], [5.555, 2.891, 6.011], [10.135, 9.479, 12.101], [9.461, 0.794, 8.857], [3.743, 1.508, 8.983], [9.966, 0.881, 7.328], [5.077, 9.55, 10.315], [0.534, 10.145, 7.015], [2.902, 4.169, 6.159], [2.411, 9.718, 8.754], [6.298, 6.366, 10.14], [6.595, 4.036, 5.499], [6.934, 4.012, 10.953], [0.008, 2.388, 7.051], [5.947, 5.535, 12.79], [2.985, 5.037, 11.855], [0.883, 6.615, 11.898], [3.611, 7.45, 11.186], [0.559, 6.25, 8.866], [9.084, 4.483, 6.097], [4.697, 8.593, 11.614], [1.488, 8.949, 7.669], [4.571, 3.74, 9.947], [8.576, 0.774, 6.517], [6.12, 1.372, 5.836], [6.996, 5.216, 7.798], [7.029, 0.372, 6.772], [2.382, 6.333, 11.178], [2.605, 8.134, 6.783], [6.599, 0.377, 8.396], [6.583, 7.89, 6.326], [8.745, 6.345, 16.589], [7.126, 6.202, 17.851], [6.479, 5.524, 24.566], [1.56, 0.276, 22.76], [4.047, 3.755, 20.453], [2.671, 9.023, 23.042], [9.009, 8.3, 17.446], [9.337, 3.775, 22.561], [8.691, 0.534, 15.997], [1.547, 0.694, 17.622], [6.672, 10.498, 13.682], [9.063, 3.83, 20.344], [4.037, 2.026, 24.53], [9.632, 0.305, 20.372], [0.085, 0.273, 24.147], [4.09, 0.277, 22.566], [9.286, 2.026, 24.521], [2.674, 2.026, 23.05], [7.921, 5.524, 23.038], [9.284, 5.529, 24.517], [6.48, 9.019, 24.566], [2.851, 2.112, 20.921], [1.228, 2.025, 24.574], [5.336, 0.271, 24.151], [4.088, 3.773, 22.566], [3.13, 9.065, 20.911], [10.27, 8.888, 20.278], [6.806, 3.772, 22.759], [3.954, 0.43, 20.386], [5.334, 7.271, 24.144], [5.193, 5.571, 20.518], [5.335, 3.772, 24.152], [7.923, 2.023, 23.044], [2.71, 5.394, 20.814], [6.391, 9.767, 16.71], [1.557, 3.774, 22.76], [0.273, 2.321, 16.394], [0.872, 9.204, 17.527], [9.335, 7.273, 22.555], [6.807, 0.273, 22.756], [8.303, 5.579, 20.954], [3.451, 4.036, 18.483], [4.067, 4.607, 13.438], [0.082, 3.774, 24.149], [3.697, 7.216, 20.338], [2.671, 5.526, 23.044], [1.227, 5.527, 24.568], [9.339, 0.278, 22.559], [5.191, 7.702, 19.116], [4.085, 7.272, 22.56], [6.48, 2.021, 24.57], [6.844, 1.8, 19.306], [8.365, 1.975, 20.921], [7.615, 7.808, 19.959], [6.74, 9.009, 18.574], [7.175, 4.018, 19.503], [1.448, 4.985, 16.61], [8.876, 4.363, 16.111], [0.382, 3.99, 19.653], [0.082, 7.274, 24.141], [7.248, 2.488, 15.502], [1.554, 7.274, 22.749], [4.037, 9.022, 24.516], [7.921, 9.023, 23.036], [4.38, 3.033, 16.644], [1.97, 7.114, 19.051], [6.805, 7.273, 22.749], [1.229, 9.021, 24.566], [1.592, 5.095, 18.614], [9.286, 9.025, 24.512], [4.035, 5.527, 24.522], [1.15, 0.131, 15.586], [2.648, 2.059, 16.574], [10.183, 6.159, 18.357], [0.105, 2.065, 13.618], [10.488, 7.008, 15.37], [10.0, 9.308, 15.661], [0.446, 1.072, 19.244], [2.647, 0.941, 13.579], [0.128, 7.978, 18.712], [6.527, 0.661, 15.443], [8.689, 2.487, 18.361], [5.339, 2.197, 20.561], [1.142, 5.529, 14.817], [5.779, 2.234, 17.745], [8.131, 0.009, 19.153], [6.852, 6.07, 19.676], [5.744, 10.419, 19.587], [2.719, 6.189, 14.295], [2.495, 3.581, 14.429], [3.132, 0.284, 18.629], [8.941, 2.46, 16.543], [5.066, 4.345, 15.294], [6.187, 8.326, 12.316], [7.172, 4.565, 14.5], [0.152, 4.577, 13.41], [4.88, 1.418, 15.418], [1.599, 1.914, 14.772]]}, "structure_after_r2SCAN": {"cell_angstrom": [10.5, 10.5, 30.0], "elements": "O O Si O O O O Si Si O O Si O O O Si O O Si Si Si O O Si O O O Si O O Si Si O O O O O Si Si O O O Si Si O O Si O O Si O O O O O O O O O Si O Si Si O O O O Si Si O O Si Hf O O O Hf Hf O O O Hf O Hf O Hf Hf O O Hf Hf O O O O Hf O O O O Hf Hf O Hf Hf O O O O O O O O O Hf Hf Hf Hf O O O O O Hf O O Hf O O O O Hf O O O Hf Hf O O O Hf O O O O O O O Lu O O Nb Nb O O Nb O O Nb O O O O Nb O O Lu O O Nb", "tags": "10001011101011000110110111110011001110110101000100010101111001010000100011221212111121222222212221121212211211221112122212211111111212221122122111111111111111111111111111", "positions_angstrom": [[9.963, 2.843, 11.036], [0.514, 7.755, 8.225], [7.578, 5.099, 6.263], [5.448, 2.96, 7.617], [10.187, 0.363, 11.305], [6.96, 9.418, 6.046], [8.39, 6.206, 11.893], [9.799, 3.262, 12.653], [2.526, 0.628, 9.548], [1.35, 4.02, 5.679], [1.075, 9.362, 12.845], [0.034, 3.964, 6.663], [1.24, 1.611, 9.508], [3.863, 9.314, 12.823], [3.249, 5.728, 5.909], [6.077, 6.374, 8.517], [7.47, 6.648, 5.689], [9.822, 6.011, 9.854], [10.258, 1.481, 10.157], [3.808, 7.034, 6.673], [5.645, 3.095, 11.019], [7.666, 6.483, 14.905], [5.039, 7.69, 5.844], [7.302, 9.484, 12.476], [9.795, 8.308, 11.005], [7.502, 10.106, 10.984], [6.016, 1.601, 10.583], [6.903, 5.604, 11.423], [6.71, 7.757, 7.95], [0.316, 5.029, 7.855], [6.295, 0.143, 9.981], [2.519, 10.163, 12.578], [4.504, 6.445, 8.047], [2.979, 3.756, 7.75], [4.966, 3.081, 12.483], [2.612, 0.176, 11.077], [8.298, 3.474, 13.054], [4.164, 3.02, 8.574], [9.827, 6.711, 11.285], [8.882, 9.296, 13.112], [4.05, 3.232, 5.426], [1.988, 6.148, 9.595], [5.555, 2.891, 6.011], [10.153, 9.473, 12.034], [9.461, 0.794, 8.857], [3.743, 1.508, 8.983], [9.966, 0.881, 7.328], [5.07, 9.582, 10.322], [0.534, 10.145, 7.015], [2.902, 4.169, 6.159], [2.411, 9.718, 8.754], [6.277, 6.404, 10.131], [6.595, 4.036, 5.499], [6.947, 4.064, 10.898], [0.008, 2.388, 7.051], [5.916, 5.557, 12.741], [2.981, 5.021, 11.781], [0.889, 6.622, 11.891], [3.603, 7.465, 11.171], [0.559, 6.25, 8.866], [9.084, 4.483, 6.097], [4.693, 8.603, 11.6], [1.488, 8.949, 7.669], [4.588, 3.736, 9.94], [8.576, 0.774, 6.517], [6.12, 1.372, 5.836], [6.996, 5.216, 7.798], [7.029, 0.372, 6.772], [2.386, 6.344, 11.149], [2.605, 8.134, 6.783], [6.599, 0.377, 8.396], [6.583, 7.89, 6.326], [8.738, 6.286, 16.421], [7.102, 6.537, 17.668], [6.384, 5.261, 24.318], [1.465, 0.013, 22.512], [3.991, 3.492, 20.227], [2.576, 8.76, 22.794], [9.056, 8.245, 17.27], [9.242, 3.512, 22.314], [8.678, 0.461, 15.88], [1.522, 0.576, 17.447], [6.697, 10.46, 13.606], [8.904, 3.611, 20.0], [3.942, 1.763, 24.283], [9.61, 0.093, 20.169], [-0.01, 0.01, 23.9], [3.995, 0.014, 22.318], [9.19, 1.763, 24.274], [2.579, 1.763, 22.803], [7.826, 5.26, 22.791], [9.189, 5.266, 24.27], [6.386, 8.756, 24.319], [2.823, 1.84, 20.681], [1.133, 1.761, 24.327], [5.241, 0.008, 23.904], [3.992, 3.51, 22.319], [3.072, 8.82, 20.659], [10.336, 8.72, 20.064], [6.711, 3.509, 22.512], [3.94, 0.15, 20.142], [5.239, 7.008, 23.897], [5.15, 5.286, 20.349], [5.24, 3.509, 23.904], [7.828, 1.76, 22.796], [2.616, 5.13, 20.539], [6.39, 9.684, 16.577], [1.462, 3.511, 22.513], [0.222, 2.313, 16.299], [0.956, 9.068, 17.285], [9.24, 7.01, 22.307], [6.712, 0.01, 22.509], [8.158, 5.307, 20.758], [3.41, 3.824, 18.272], [4.064, 4.614, 13.364], [-0.013, 3.511, 23.902], [3.663, 6.963, 20.136], [2.576, 5.263, 22.797], [1.132, 5.264, 24.321], [9.244, 0.015, 22.312], [5.172, 7.43, 18.984], [3.99, 7.008, 22.313], [6.385, 1.757, 24.323], [6.777, 1.33, 19.04], [8.213, 1.753, 20.652], [7.555, 7.672, 19.95], [6.859, 8.64, 18.298], [7.217, 4.14, 18.913], [1.418, 4.925, 16.431], [8.766, 4.29, 16.07], [0.234, 3.807, 19.371], [-0.013, 7.01, 23.894], [7.242, 2.399, 15.288], [1.459, 7.011, 22.502], [3.942, 8.759, 24.269], [7.826, 8.76, 22.789], [4.367, 2.882, 16.495], [2.0, 6.928, 18.804], [6.71, 7.01, 22.502], [1.134, 8.758, 24.319], [1.534, 4.912, 18.444], [9.191, 8.762, 24.264], [3.94, 5.264, 24.274], [1.056, 0.13, 15.425], [2.598, 1.977, 16.411], [10.178, 6.065, 18.175], [-0.012, 2.054, 13.551], [10.466, 6.95, 15.207], [9.978, 9.241, 15.458], [0.409, 0.915, 19.062], [2.595, 0.969, 13.496], [0.226, 7.853, 18.49], [6.445, 0.613, 15.355], [8.586, 2.228, 18.22], [5.325, 1.975, 20.227], [1.161, 5.514, 14.657], [5.825, 1.944, 17.447], [8.151, -0.306, 18.954], [6.76, 5.945, 19.49], [5.72, 10.086, 19.35], [2.749, 6.205, 14.197], [2.44, 3.588, 14.293], [3.147, 0.145, 18.376], [8.883, 2.353, 16.403], [5.025, 4.269, 15.232], [6.183, 8.297, 12.275], [7.115, 4.495, 14.417], [0.133, 4.561, 13.284], [4.79, 1.337, 15.191], [1.52, 1.936, 14.663]]}, "run_times": ["melt and quench of 2 cells with the learned potential PET-MAD, 64 runs (170 atoms): 2,197 to 5,024 s each on 4 vCPUs (AMD EPYC, Intel Xeon).", "r²SCAN relaxation, 128 runs (170 atoms): 110 to 1,292 s each on 16 vCPUs (AMD EPYC, Intel Xeon).", "HSE06 single point, 4 runs (170 atoms): 473 to 808 s each on 16 vCPUs (AMD EPYC, Intel Xeon)."]}